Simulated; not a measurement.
{"formula": "Si", "space_group": "Fd-3m", "property": "sound speeds, the Debye temperature, and rough estimates of the thermal conductivity", "method": {"name": "Christoffel's equation for sound, starting from the crystal as relaxed in LDA", "program": "dft", "run_in": "LDA", "by_quantity": ["Debye temperature, longitudinal speed of sound, transverse speed of sound: LDA, from the elastic constants"], "in_general": "The elastic constants, from strained cells in the ground state's own method, give the speeds and the Debye temperature. Cahill's model gives the conductivity of a glass, and Slack's formula a rough one for the crystal, with no scattering calculated and the anharmonicity guessed from Poisson's ratio. In our test on 51 measured crystals, with r²SCAN's elastic constants, Slack's was typically off by a factor of 2.6, either way. The ground state's own program gives the stresses. Our own scripts fit the elastic constants to them, and apply the published formulas."}, "structure": {"origin_choice": 2, "cell": {"a": 5.402}, "sites": [["Si", "8a", 0.125, 0.125, 0.125]], "relaxed_in": "LDA", "starting_structure": "a measured one from the Crystallography Open Database"}, "values": {"longitudinal_sound_speed_of_a_polycrystal_in_km/s": 8.73, "shear_sound_speed_of_a_polycrystal_in_km/s": 5.16, "Debye_mean_of_the_sound_speeds_in_km/s": 5.69, "highest_sound_speed_in_any_direction_in_km/s": 9.12, "lowest_sound_speed_in_any_direction_in_km/s": 4.51, "acoustic_impedance_of_a_polycrystal_in_MRayl": 20.7, "Debye_temperature_from_the_elastic_constants_in_K": 628, "least_lattice_thermal_conductivity_at_300_K_by_Cahill's_model_in_W/(m_K)": 1.14, "lattice_thermal_conductivity_at_300_K_by_Slack's_formula_in_W/(m_K)": 63.6}, "notes_on_the_results": {"notes": ["Sound, from the elastic constants by the DFT code's LDA: in a polycrystal 8.73 km/s lengthwise and 5.16 in shear, from a bulk modulus of 96.5 GPa, a shear modulus of 63.1 GPa and a density of 2.37 g/cm³. Its acoustic impedance is 20.7 MRayl.", "The three waves' speeds in km/s are 8.24, 5.65 and 5.65 along a. Over all directions they range from 4.51 to 9.12.", "Debye temperature: 628 K, from a mean speed of 5.69 km/s, which is over the single crystal's directions and weights the slowest waves most.", "Cahill's model gives 1.14 W/(m K) at 300 K for the conductivity that its lattice would have as a glass, which is roughly the least that it could have.", "Slack's formula gives 64 W/(m K) at 300 K, for 2 atoms in the primitive cell and a Grüneisen parameter of 1.42, which is only guessed from Poisson's ratio, 0.23. No scattering of phonons was calculated."]}, "run_times": {"this_calculation": ["LDA relaxation in a fixed cell for the elastic constants, 2 runs (2 atoms, 21×21×21 k-mesh, 3 steps): 5 to 6 s each on 16 vCPUs (Intel Xeon)."]}}